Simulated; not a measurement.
{"material": "P4/mbm Nb₃B₂(100) on Fm-3m TiN(100)", "family": "joints between two conductors", "design": {"substrate": "TiN", "film": "Nb3B2", "fit": 1}, "method": "One abrupt interface between two stoichiometric slabs in vacuum, at 0 K, with the film strained to the substrate. Indices are on the axes of each space group's standard setting. Each crystal was relaxed beforehand in r²SCAN+rVV10 in VASP. The learned potential PET-MAD ranked its faces and endings, and with D3 chose the arrangement, and but for magnetic metals and some other magnets set the film's thinning and inner displacements and each slab's far face, which DFT holds as they are. r²SCAN+rVV10 in our DFT code (PAW, 480 eV, dipole correction) relaxed up to 6 Å on each side of the interface, and the same atoms of each slab alone, for up to three pairs of endings. The values are those of the pair with the highest work of separation less the cost of its two cuts, which is the potential's less what the bare slabs gain in DFT.", "check_against_measurements": {"summary": "The works were compared with published values for 30 pairs. The 6 pairs of solid elements, whose values rest on estimated surface energies, were 0.27 J/m² off (root mean square), but the 24 of a metal on a carbide, nitride or boride, mostly measured as liquid drops and then raised by 28% (the median by which the solid metals' calculated surface energies exceed their liquids' measured surface tensions), were 1.3 J/m² too high on average, and their differences hardly beat predicting none (1.15 against 1.26 J/m²). The work functions of 41 faces, nearly all of elements, were 0.31 eV off, and 0.11 eV too low on average. Works between other compounds, and the distance, are unchecked. About a fifth of the library was added after this comparison: most of its magnets, ordered alloys and semimetals, every crystal of over 24 atoms, and those with Pr, Nd or a noble gas.", "properties": {"work of separation": {"bar": "missed, with an error in a change of 1.18 J/m², against a bar of 0.45 and 1.44 for predicting no change", "least_change_taken_as_resolved": "1.45 J/m²"}, "contact potential": {"bar": "missed, with an error in a change of 0.41 eV, against a bar of 0.30 and 0.82 for predicting no change", "least_change_taken_as_resolved": "0.45 eV"}}}, "warnings": ["Nothing tests how far the two crystals would react in time, or whether this interface could be grown. Other faces, endings or oxygen contents can give very different values."], "substrate": {"formula": "TiN", "space_group": "Fm-3m", "lattice_lengths_A": [4.233, 4.233, 4.233], "face": "(100)", "cells_in_the_ending": 1, "outer_planes_before_relaxing": "TiN, TiN at 2.1 Å", "on_the_relaxed_bare_face": "each element's outermost atom lies at a depth of 0.0 Å for N and 0.2 Å for Ti", "bare_work_function_eV": 2.81}, "film": {"formula": "Nb3B2", "space_group": "P4/mbm", "lattice_lengths_A": [6.195, 6.195, 3.289], "face": "(100)", "cells_in_the_ending": 1, "outer_planes_before_relaxing": "Nb, B at 0.7 Å, Nb at 1.1 Å, Nb at 2.0 Å", "on_the_relaxed_bare_face": "each element's outermost atom lies at a depth of 0.0 Å for Nb and 0.8 Å for B", "note": "The lattice lengths are the unstrained crystal's, and the bare levels the strained film's.", "bare_work_function_eV": 3.51}, "fit": "4 cells of Nb₃B₂(100) on 9 of TiN(100), with [012] along [011], in 80.6 Å² and 188 atoms; the film is strained by +2.5% and −3.5% in the plane and +0.8% along its normal", "values": {"work_of_separation_J_per_m2": 2.54, "shortest_distance_across_A": 2.19, "contact_potential_eV": 0.7}, "standard_errors": {"work_of_separation_J_per_m2": 0.14, "contact_potential_eV": 0.25, "shortest_distance_across_A": 0.02}, "definitions": {"work_of_separation_J_per_m2": "The energy to part the interface into two relaxed slabs, with the film still strained.", "shortest_distance_across_A": "The shortest distance between an atom of the substrate and one of the film.", "contact_potential_eV": "The film's work function less the substrate's, on the bare faces that join.", "standard_errors": "Rough allowances for tied endings, a field in a slab, charge in r²SCAN's bands or a semimetal's gap on the k-mesh. They aren't statistical, and leave out the method's own error."}, "search": ["the learned potential PET-MAD, with D3's dispersion, relaxed 30 placings of 3 pairs of endings, and has a work of separation of 2.68 J/m² for this one", "TiN ends, before relaxing and in one cell of its face, in TiN, TiN at 2.1 Å", "Nb₃B₂ ends, before relaxing and in one cell of its face, in Nb, B at 0.7 Å, Nb at 1.1 Å, Nb at 2.0 Å"], "other_endings": ["in the same DFT with Nb₃B₂ ending in Nb, B at 0.5 Å, Nb at 1.1 Å, B at 1.8 Å, which ranks 0.00 J/m² behind: contact potential +1.19 eV and work of separation 2.26 J/m², with a bare work function of 4.00 eV for Nb₃B₂ and Nb–N nearest across (its joined cell's furthest atom, of Ti, moved 0.75 Å)", "in the same DFT with Nb₃B₂ ending in B, Nb at 0.5 Å, Nb at 1.3 Å, B at 1.8 Å, which ranks 0.36 J/m² behind: contact potential +1.75 eV and work of separation 2.17 J/m², with a bare work function of 4.56 eV for Nb₃B₂ and B–N nearest across (its joined cell's furthest atom, of Ti, moved 0.46 Å)", "another pair of endings ties with the first, in this ranking or in the potential's alone, so its values could have come first"], "bonding": "shortest distance across 2.19 Å (Nb–N, the film's atom first); contacts within 1.17 times their covalent radii and 0.7 Å of both atoms' shortest: Nb–N 11.2 per nm² at 2.19–2.45 Å, B–Ti 5.0 per nm² at 2.30–2.38 Å, Nb–Ti 12.4 per nm² at 2.57–3.45 Å", "structure": {"cell_A": [[8.979, 0.0, 0.0], [0.0, 8.979, 0.0], [0.0, 0.0, 38.4]], "symbols": "Ti N Ti N Ti N Ti N Ti N Ti N Ti N Ti N Ti N Ti N Ti N Ti N Ti N Ti N Ti N Ti N Ti N Ti N Ti N Ti N Ti N Ti N Ti N Ti N Ti N Ti N Ti N Ti N Ti N Ti N Ti N Ti N Ti N Ti N Ti N Ti N Ti N Ti N Ti N Ti N Ti N Ti N Ti N Ti N Ti N Ti N Ti N Ti N Ti N Ti N Ti N Ti N Ti N Ti N B Nb Nb B Nb B Nb Nb B Nb B Nb Nb B Nb B Nb Nb B Nb B Nb Nb B Nb B Nb Nb B Nb B Nb Nb B Nb B Nb Nb B Nb B Nb Nb B Nb B Nb Nb B Nb B Nb Nb B Nb B Nb Nb B Nb B Nb Nb B Nb B Nb Nb B Nb B Nb Nb B Nb B Nb Nb B Nb", "substrate_atoms": 108, "positions_from_the_learned_potential_A": [[1.5, 1.49, 7.31], [0.0, 8.98, 7.13], [8.98, 8.98, 9.31], [1.5, 1.49, 9.29], [1.49, 1.5, 11.39], [8.98, 8.98, 11.42], [8.97, 8.98, 13.51], [1.5, 1.5, 13.5], [1.5, 1.5, 15.6], [0.0, 0.0, 15.6], [0.08, 0.08, 18.34], [1.51, 1.48, 17.72], [1.5, 4.49, 7.31], [0.0, 2.99, 7.13], [8.98, 2.99, 9.31], [1.5, 4.49, 9.29], [1.49, 4.49, 11.39], [8.98, 2.99, 11.42], [0.0, 2.99, 13.55], [1.49, 4.49, 13.52], [1.53, 4.46, 15.66], [8.98, 2.99, 15.62], [0.09, 2.9, 17.63], [1.47, 4.47, 17.78], [1.5, 7.48, 7.31], [0.0, 5.99, 7.13], [8.98, 5.98, 9.31], [1.5, 7.48, 9.29], [1.49, 7.48, 11.39], [8.98, 5.98, 11.42], [8.97, 5.99, 13.55], [1.5, 7.48, 13.52], [1.49, 7.52, 15.64], [0.0, 5.99, 15.63], [8.97, 6.22, 17.62], [1.51, 7.55, 17.76], [4.49, 1.49, 7.31], [2.99, 8.98, 7.13], [2.99, 8.98, 9.31], [4.49, 1.49, 9.29], [4.49, 1.5, 11.39], [2.99, 8.98, 11.42], [2.98, 0.01, 13.54], [4.49, 1.5, 13.52], [4.45, 1.5, 15.64], [3.0, 8.97, 15.6], [2.93, 0.07, 17.6], [4.43, 1.49, 17.76], [4.49, 4.49, 7.31], [2.99, 2.99, 7.13], [2.99, 2.99, 9.31], [4.49, 4.49, 9.29], [4.49, 4.49, 11.39], [2.99, 2.99, 11.42], [2.99, 3.0, 13.51], [4.49, 4.49, 13.52], [4.48, 4.52, 15.65], [2.99, 2.99, 15.6], [2.92, 2.91, 18.34], [4.47, 4.47, 17.79], [4.49, 7.48, 7.31], [2.99, 5.99, 7.13], [2.99, 5.98, 9.31], [4.49, 7.48, 9.29], [4.49, 7.48, 11.39], [2.99, 5.98, 11.42], [2.99, 5.97, 13.56], [4.49, 7.48, 13.51], [4.53, 7.44, 15.52], [3.0, 5.99, 15.69], [3.0, 5.79, 17.76], [4.31, 7.68, 18.81], [7.48, 1.49, 7.31], [5.99, 8.98, 7.13], [5.98, 8.98, 9.31], [7.48, 1.49, 9.29], [7.48, 1.5, 11.39], [5.99, 8.98, 11.42], [6.0, 8.98, 13.56], [7.48, 1.5, 13.53], [7.51, 1.46, 15.66], [5.98, 8.97, 15.69], [6.18, 8.97, 17.76], [7.5, 1.53, 17.78], [7.48, 4.49, 7.31], [5.99, 2.99, 7.13], [5.98, 2.99, 9.31], [7.48, 4.49, 9.29], [7.48, 4.49, 11.39], [5.99, 2.99, 11.42], [5.98, 3.0, 13.55], [7.49, 4.49, 13.54], [7.44, 4.53, 15.67], [5.98, 2.99, 15.63], [5.76, 3.0, 17.62], [7.59, 4.38, 18.02], [7.48, 7.48, 7.31], [5.99, 5.99, 7.13], [5.98, 5.98, 9.31], [7.48, 7.48, 9.29], [7.48, 7.48, 11.39], [5.99, 5.98, 11.42], [5.99, 5.98, 13.52], [7.48, 7.48, 13.52], [7.46, 7.49, 15.65], [5.98, 5.99, 15.64], [6.29, 5.69, 18.71], [7.5, 7.5, 17.79], [4.29, 5.44, 31.27], [4.33, 3.15, 31.05], [2.13, 5.36, 30.3], [6.47, 3.26, 29.75], [4.73, 5.01, 29.07], [2.95, 6.78, 28.5], [5.06, 2.43, 27.98], [2.79, 4.69, 27.14], [5.2, 4.53, 26.65], [2.49, 7.25, 26.02], [4.27, 5.46, 25.36], [4.42, 3.08, 24.9], [2.17, 5.33, 24.02], [6.52, 3.21, 23.57], [4.75, 5.01, 22.91], [2.96, 6.79, 22.22], [5.1, 2.46, 21.8], [2.86, 4.72, 21.0], [5.35, 4.54, 20.6], [2.36, 7.42, 19.77], [2.04, 3.2, 31.27], [2.09, 0.91, 31.05], [8.86, 3.12, 30.3], [4.23, 1.02, 29.75], [2.48, 2.76, 29.07], [0.71, 4.54, 28.5], [2.82, 0.18, 27.98], [0.55, 2.45, 27.14], [2.96, 2.29, 26.65], [0.24, 5.0, 26.02], [2.02, 3.22, 25.36], [2.17, 0.83, 24.9], [8.91, 3.07, 24.02], [4.27, 0.99, 23.56], [2.5, 2.77, 22.91], [0.75, 4.51, 22.23], [2.8, 0.2, 21.84], [0.6, 2.4, 20.95], [3.02, 2.34, 20.6], [0.32, 4.79, 19.7], [8.78, 0.96, 31.27], [8.82, 7.64, 31.05], [6.62, 0.87, 30.3], [1.98, 7.75, 29.75], [0.24, 0.52, 29.07], [7.44, 2.29, 28.5], [0.57, 6.92, 27.98], [7.28, 0.2, 27.14], [0.71, 0.04, 26.65], [6.98, 2.76, 26.02], [8.76, 0.98, 25.36], [8.9, 7.56, 24.9], [6.65, 0.83, 24.02], [2.01, 7.71, 23.56], [0.23, 0.5, 22.92], [7.47, 2.25, 22.23], [0.55, 6.87, 21.8], [7.26, 0.14, 21.0], [0.66, 8.95, 20.6], [7.19, 2.68, 19.71], [6.53, 7.69, 31.27], [6.58, 5.4, 31.05], [4.38, 7.6, 30.3], [8.72, 5.51, 29.75], [6.97, 7.25, 29.07], [5.2, 0.05, 28.5], [7.31, 4.67, 27.98], [5.04, 6.94, 27.14], [7.45, 6.78, 26.65], [4.73, 0.51, 26.02], [6.51, 7.71, 25.36], [6.66, 5.32, 24.89], [4.41, 7.57, 24.02], [8.76, 5.45, 23.57], [6.97, 7.23, 22.91], [5.19, 0.04, 22.22], [7.33, 4.65, 21.81], [5.03, 6.95, 20.87], [7.44, 6.63, 20.6], [4.56, 0.64, 19.77]], "relaxed_positions_A": [[1.5, 1.49, 7.31], [0.0, 8.98, 7.13], [8.98, 8.98, 9.31], [1.5, 1.49, 9.29], [1.49, 1.5, 11.39], [8.98, 8.98, 11.42], [8.97, 8.97, 13.48], [1.49, 1.5, 13.49], [1.5, 1.5, 15.57], [0.0, 0.01, 15.6], [0.09, 0.07, 18.37], [1.51, 1.49, 17.71], [1.5, 4.49, 7.31], [0.0, 2.99, 7.13], [8.98, 2.99, 9.31], [1.5, 4.49, 9.29], [1.49, 4.49, 11.39], [8.98, 2.99, 11.42], [0.01, 2.98, 13.56], [1.49, 4.49, 13.52], [1.56, 4.47, 15.66], [8.97, 3.0, 15.62], [0.09, 2.9, 17.61], [1.47, 4.47, 17.79], [1.5, 7.48, 7.31], [0.0, 5.99, 7.13], [8.98, 5.98, 9.31], [1.5, 7.48, 9.29], [1.49, 7.48, 11.39], [8.98, 5.98, 11.42], [8.95, 6.0, 13.56], [1.5, 7.48, 13.51], [1.48, 7.53, 15.63], [0.01, 5.98, 15.63], [8.98, 6.23, 17.62], [1.51, 7.55, 17.76], [4.49, 1.49, 7.31], [2.99, 8.98, 7.13], [2.99, 8.98, 9.31], [4.49, 1.49, 9.29], [4.49, 1.5, 11.39], [2.99, 8.98, 11.42], [2.96, 0.03, 13.55], [4.49, 1.49, 13.51], [4.44, 1.52, 15.63], [3.01, 8.96, 15.6], [2.91, 0.09, 17.58], [4.42, 1.48, 17.76], [4.49, 4.49, 7.31], [2.99, 2.99, 7.13], [2.99, 2.99, 9.31], [4.49, 4.49, 9.29], [4.49, 4.49, 11.39], [2.99, 2.99, 11.42], [3.0, 3.0, 13.48], [4.49, 4.49, 13.51], [4.48, 4.51, 15.63], [2.98, 2.99, 15.6], [2.92, 2.9, 18.37], [4.45, 4.45, 17.78], [4.49, 7.48, 7.31], [2.99, 5.99, 7.13], [2.99, 5.98, 9.31], [4.49, 7.48, 9.29], [4.49, 7.48, 11.39], [2.99, 5.98, 11.42], [3.0, 5.95, 13.56], [4.48, 7.49, 13.52], [4.55, 7.42, 15.52], [3.0, 6.01, 15.69], [3.0, 5.79, 17.77], [4.33, 7.64, 18.76], [7.48, 1.49, 7.31], [5.99, 8.98, 7.13], [5.98, 8.98, 9.31], [7.48, 1.49, 9.29], [7.48, 1.5, 11.39], [5.99, 8.98, 11.42], [6.02, 8.97, 13.56], [7.48, 1.5, 13.52], [7.5, 1.43, 15.66], [5.96, 8.97, 15.7], [6.18, 8.97, 17.77], [7.5, 1.52, 17.79], [7.48, 4.49, 7.31], [5.99, 2.99, 7.13], [5.98, 2.99, 9.31], [7.48, 4.49, 9.29], [7.48, 4.49, 11.39], [5.99, 2.99, 11.42], [5.97, 3.02, 13.56], [7.49, 4.48, 13.53], [7.42, 4.55, 15.63], [5.99, 2.98, 15.63], [5.74, 2.99, 17.62], [7.59, 4.38, 18.03], [7.48, 7.48, 7.31], [5.99, 5.99, 7.13], [5.98, 5.98, 9.31], [7.48, 7.48, 9.29], [7.48, 7.48, 11.39], [5.99, 5.98, 11.42], [6.0, 5.97, 13.49], [7.48, 7.48, 13.51], [7.46, 7.49, 15.63], [5.98, 5.99, 15.65], [6.26, 5.71, 18.7], [7.52, 7.52, 17.78], [4.28, 5.45, 31.29], [4.32, 3.16, 31.08], [2.12, 5.37, 30.33], [6.46, 3.27, 29.77], [4.72, 5.01, 29.1], [2.94, 6.79, 28.53], [5.05, 2.43, 28.01], [2.78, 4.7, 27.16], [5.19, 4.54, 26.67], [2.48, 7.25, 26.04], [4.26, 5.47, 25.38], [4.41, 3.08, 24.92], [2.16, 5.33, 24.05], [6.51, 3.22, 23.59], [4.72, 5.01, 22.91], [2.95, 6.79, 22.23], [5.11, 2.45, 21.82], [2.85, 4.73, 21.01], [5.37, 4.56, 20.57], [2.36, 7.43, 19.78], [2.03, 3.21, 31.29], [2.08, 0.92, 31.08], [8.85, 3.12, 30.33], [4.22, 1.02, 29.77], [2.47, 2.77, 29.1], [0.7, 4.54, 28.53], [2.81, 0.19, 28.01], [0.54, 2.45, 27.16], [2.95, 2.29, 26.67], [0.23, 5.01, 26.04], [2.01, 3.22, 25.38], [2.16, 0.83, 24.91], [8.9, 3.07, 24.06], [4.26, 0.99, 23.58], [2.48, 2.78, 22.93], [0.74, 4.51, 22.24], [2.79, 0.21, 21.84], [0.58, 2.41, 20.99], [3.03, 2.35, 20.6], [0.33, 4.78, 19.72], [8.76, 0.96, 31.29], [8.81, 7.65, 31.08], [6.61, 0.88, 30.33], [1.97, 7.76, 29.77], [0.23, 0.52, 29.1], [7.43, 2.3, 28.53], [0.56, 6.92, 28.01], [7.27, 0.21, 27.16], [0.7, 0.05, 26.67], [6.97, 2.76, 26.04], [8.74, 0.98, 25.38], [8.9, 7.56, 24.92], [6.64, 0.83, 24.05], [2.0, 7.71, 23.58], [0.21, 0.51, 22.93], [7.46, 2.25, 22.24], [0.54, 6.87, 21.82], [7.24, 0.15, 21.01], [0.65, 8.94, 20.6], [7.19, 2.66, 19.72], [6.52, 7.69, 31.29], [6.57, 5.4, 31.08], [4.37, 7.61, 30.33], [8.71, 5.51, 29.77], [6.96, 7.26, 29.1], [5.19, 0.05, 28.53], [7.3, 4.68, 28.01], [5.03, 6.94, 27.16], [7.44, 6.78, 26.67], [4.72, 0.52, 26.04], [6.5, 7.71, 25.38], [6.65, 5.32, 24.9], [4.4, 7.57, 24.03], [8.75, 5.46, 23.59], [6.96, 7.25, 22.91], [5.18, 0.05, 22.23], [7.34, 4.63, 21.83], [5.02, 6.95, 20.85], [7.41, 6.6, 20.57], [4.54, 0.64, 19.78]], "largest_force_eV_per_A": 0.064}, "run_times": ["structure search with the learned potential PET-MAD and D3 (188 atoms): 369 s on 16 vCPUs (AMD EPYC).", "r²SCAN+rVV10 relaxation of a slab in our DFT code, 7 runs (80 to 188 atoms): 36 to 1,282 s each on 16 vCPUs (AMD EPYC, Intel Xeon).", "r²SCAN+rVV10 single point of a slab in our DFT code, 7 runs (80 to 188 atoms): 43 to 593 s each on 16 vCPUs (AMD EPYC, Intel Xeon)."]}